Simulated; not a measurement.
{"formula": "Bi4MnS7", "space_group": "C2/m", "property": "surface energy and band edges", "of": {"face": "(0 1 0)", "termination": "Bi4MnS7, with Bi4MnS7 at 1.99 Å beneath it as cut"}, "method": {"name": "r²SCAN on a slab", "program": "dft", "known_error": "Magnets with a gap are untested, and on ten faces of other crystals ionisation energies were on average 0.8 eV too low in r²SCAN and 0.4 eV off in HSE06, and up to 1.7 and 1.1 too low."}, "notes": ["The slab was started in the crystal's magnetic order, and no other was tried at the face.", "The moments are sizes, for each element's outermost atoms, however deep those lie. Each is within a sphere whose radius is about 0.4 of its atom's shortest bond, so a change in that bond at the face changes the value by that alone.", "The cut breaks 10.7 Bi–S (2.72 to 3.02 Å) and 2.7 Mn–S (2.72 Å) bonds per nm², for the two new faces together.", "The slab's atoms weren't shaken in DFT, so any distortion that orders the orbitals at the face may have been missed. In our tests with a U on six faces whose ions have a choice of orbitals, shaking lowered two surface energies, by 12 and 23%.", "The slab is bare and stoichiometric. A learned potential (PET-OMat) chose its cut and starting positions, from which r²SCAN relaxed it, with its middle held. A reconstruction may have been missed.", "The remaining notes are on the crystal's structure and ground state.", "A non-collinear magnetic order, of which none was calculated, may be lower.", "The ground state's two gaps alone don't show whether spin–orbit coupling has inverted the bands.", "Without spin–orbit coupling, the gap in r²SCAN of a compound of Pb, Bi or Po can be far wider than the real one, as it is in PbTe and Bi₂Te₃.", "With spin–orbit coupling a gap in r²SCAN is usually too narrow, unless the bands are inverted, so it needn't be nearer the real one than the gap without.", "r²SCAN can choose the wrong magnetic order, or give one to a crystal that really has none."], "caution": "Some of these results are doubtful; see the notes after them.", "structure": {"cell": {"a": 12.923, "b": 3.978, "c": 11.99, "beta": 104.75}, "sites": [["Bi", "4i", 0.1204, 0, 0.4257], ["Bi", "4i", 0.3198, 0, 0.1595], ["Mn", "2a", 0, 0, 0], ["S", "2d", 0, 0.5, 0.5], ["S", "4i", 0.0317, 0, 0.8051], ["S", "4i", 0.2566, 0, 0.6403], ["S", "4i", 0.3516, 0, 0.9524]], "relaxed_in": "r²SCAN", "starting_structure": "a measured one from the Crystallography Open Database", "slab": {"atoms": 216, "thickness_A": 17.9, "surface_cell": {"a": 15.23, "b": 19.74, "gamma": 85.6}}}, "values": {"surface_energy_J_per_m2": 0.44, "ionisation_energy_eV": 5.16, "electron_affinity_eV": 4.08, "gap_at_face_eV": 1.08, "tensile_surface_stress_averaged_over_directions_N_per_m": 0.2, "outer_atoms_move_out_from_slab_middle_A": {"S": {"least": -0.17, "greatest": 0.19}, "Bi": {"least": -0.29, "greatest": -0.04}, "Mn": -0.59}, "moment_within_spheres_of_topmost_atoms_μB": {"Mn": 4.14}, "their_moment_within_spheres_in_the_crystal_μB": {"Mn": 4.3}}, "ground_state": {"method": "r²SCAN", "program": "dft", "energy_above_hull_meV_per_atom": 7, "magnetic_order": "antiferromagnetic"}, "notes_on_the_results": {"notes": ["A calculation of the band edges in HSE06 failed.", "The surface stress isn't converged with thickness: a thinner slab gives 0.8 N/m.", "The values leave out spin–orbit coupling, which takes the crystal's gap from 1.08 to 0.39 eV, and can move both band edges. If it inverts the bands, the real face may have states that cross the gap."]}, "run_times": {"this_property": ["The learned potential PET-OMat, first guess at the structure, which DFT may not use (24 atoms): 9 s on 4 vCPUs (Intel Xeon).", "The learned potential PET-OMat, screening and relaxations of candidate slabs, 4 runs: from 8 s (at most 96 atoms) to 5.2 min (at most 96 atoms, 13 faces) on 16 vCPUs (Intel Xeon), summing to 8.2 min.", "r²SCAN single point, 11 runs (spin-polarised): from 12 s (24 atoms, 3×3×3 k-mesh) to 2.8 min (144 atoms, 4 k-points, cell with vacuum) on 16 vCPUs (AMD EPYC), summing to 9.9 min.", "r²SCAN single point (24 atoms, 4 k-points, spin-polarised, cell with vacuum): 26 s on 4 vCPUs (AMD EPYC).", "r²SCAN single point (216 atoms, 4 k-points, spin-polarised, cell with vacuum): 5.2 min on 32 vCPUs (Intel Xeon).", "r²SCAN relaxation in a fixed cell, 5 runs (spin-polarised, cell with vacuum): from 42 s (24 atoms, 9 k-points, 5 steps) to 6.5 min (144 atoms, 2 k-points, 6 steps) on 16 vCPUs (AMD EPYC), summing to 13 min.", "r²SCAN relaxation in a fixed cell (216 atoms, 2 k-points, spin-polarised, cell with vacuum, 9 steps): 7.6 min on 32 vCPUs (AMD EPYC).", "r²SCAN single point with band energies, 3 runs (spin-polarised): from 9 s (24 atoms, 18 k-points, bands at 1 k-point) to 4.4 min (72 atoms, 6 k-points, bands at 17 k-points, cell with vacuum) on 16 vCPUs (AMD EPYC), summing to 6.8 min.", "r²SCAN single point with band energies (216 atoms, 4 k-points, bands at 10 k-points, spin-polarised, cell with vacuum): 21 min on 32 vCPUs (Intel Xeon).", "HSE06 single point with band energies (24 atoms, 18 k-points, bands at 2 k-points, spin-polarised): 41 s on 32 vCPUs (AMD EPYC).", "HSE06 single point, 2 runs (spin-polarised, cell with vacuum): 6.9 min (24 atoms, 4 k-points) and 24 min (48 atoms, 2 k-points) on 16 vCPUs (AMD EPYC).", "HSE06 single point, out of memory (144 atoms, 2 k-points, spin-polarised, cell with vacuum): 18 s on 16 vCPUs (AMD EPYC).", "Together these used 37 vCPU-hours.", "These runs were for 3 cuts of its faces together."]}}